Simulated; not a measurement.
{"series": "Knocking Br, kicked with any ligands of its own, off bare Ge(100), with buckled dimers (p(2×2)), along the normal, after a modification (added Br)", "what_changes": "the coverage, and with it the site", "about": "These values are gathered from the members' own records, and the series may have further members that aren't given here. A pair of members is compared in the methods that have both. The methods disagree on it if two put it in opposite orders, each by more than any stated margin, and it's otherwise too close to tell if one is within that margin. Signs are counted likewise. A percentage is null where the mean size is within the margin. Agreement between methods doesn't show that they're right.", "quantities": [{"quantity": "the least kick that takes it off, in eV", "methods_and_checks": ["Molecular dynamics in r²SCAN in VASP, on few k-points, with each threshold found to within 3%. Where surfaces are compared, each has one site, chosen for its few bonds to the host, and beside a foreign atom if any is. It needn't be the easiest site. A group's atoms all get the same velocity, and the threshold for a recoil of just one of them could be quite different. A sample was searched again in other functionals. Three thresholds in r²SCAN were checked against electron-beam damage. A threshold's largest part is the energy to free an atom, which was checked by 24 elements' cohesive energies, without zero-point or spin–orbit terms. In r²SCAN those are a mean of 0.36 eV (6%) off, and the differences between elements 0.51 eV (25%), of which 94% have the right sign. The three thresholds meet the marks that were set beforehand, but those differences miss theirs, of 20%, so a comparison between elemental solids is rough."], "members": [{"member": "2 in the cell, or 1.6 per nm²: Br from atom 73, with 1 bond to Ge", "r²SCAN": 3.77}, {"member": "4 in the cell, or 3.1 per nm²: Br from atom 74, with 1 bond to Ge", "r²SCAN": 3.78}, {"member": "6 in the cell, or 4.7 per nm²: Br from atom 76, with 1 bond to Ge", "r²SCAN": 3.59}, {"member": "8 in the cell, or 6.3 per nm²: Br from atom 72, with 1 bond to Ge", "r²SCAN": 3.75}, {"member": "10 in the cell, or 7.8 per nm²: Br from atom 77, with 1 bond to Ge", "note": "Br₂Ge leaves. Its own record lists doubts.", "r²SCAN": 3.21}, {"member": "16 in the cell, or 12.5 per nm²: Br from atom 76, with 1 bond to Ge", "r²SCAN": 4.49}]}, {"quantity": "the frozen removal energy, in eV", "methods_and_checks": ["In VASP, on few k-points. The energy to take the kicked atoms far away with every atom frozen, theirs and the slab's, as single points on the r²SCAN structure. The slab and the free atoms are each neutral, and each the lowest that a few starting spins led to. The other methods start from r²SCAN's electronic states, and only rVV10 has long-range dispersion. Nothing relaxes, so it's more than a desorption energy. It can't be measured."], "members": [{"member": "2 in the cell, or 1.6 per nm²: Br from atom 73, with 1 bond to Ge", "r²SCAN": 3.29, "r²SCAN+rVV10": 3.41, "PBEsol": 3.45, "RPBE": 2.94, "HSE06": 3.23}, {"member": "4 in the cell, or 3.1 per nm²: Br from atom 74, with 1 bond to Ge", "r²SCAN": 3.22, "r²SCAN+rVV10": 3.34, "PBEsol": 3.39, "RPBE": 2.88, "HSE06": 3.16}, {"member": "6 in the cell, or 4.7 per nm²: Br from atom 76, with 1 bond to Ge", "r²SCAN": 3.05, "r²SCAN+rVV10": 3.19, "PBEsol": 3.23, "RPBE": 2.68, "HSE06": 2.99}, {"member": "8 in the cell, or 6.3 per nm²: Br from atom 72, with 1 bond to Ge", "r²SCAN": 3.14, "r²SCAN+rVV10": 3.29, "PBEsol": 3.33, "RPBE": 2.73, "HSE06": 3.06}, {"member": "10 in the cell, or 7.8 per nm²: Br from atom 77, with 1 bond to Ge", "note": "Its own record lists doubts.", "r²SCAN": 3.07, "r²SCAN+rVV10": 3.2, "PBEsol": 3.24, "RPBE": 2.63, "HSE06": 2.99}, {"member": "16 in the cell, or 12.5 per nm²: Br from atom 76, with 1 bond to Ge", "r²SCAN": 3.08, "r²SCAN+rVV10": 3.23, "PBEsol": 3.24, "RPBE": 2.63, "HSE06": 2.98}], "agreement": {"margin": 0.1, "all methods": {"on_each_member's_sign": {"agree": 6, "disagree": 0}, "on_each_pair's_order": {"agree": 7, "disagree": 0, "too_close_to_tell": 8}}, "r²SCAN+rVV10 against r²SCAN": {"on_each_member's_sign": {"agree": 6, "disagree": 0}, "on_each_pair's_order": {"agree": 7, "disagree": 0, "too_close_to_tell": 8}, "mean_difference": 0.135, "mean_absolute_difference_as_percent_of_the_mean_size": 4.3, "mean_absolute_difference_in_changes_between_members_as_percent_of_their_mean_size": 14.6}, "PBEsol against r²SCAN": {"on_each_member's_sign": {"agree": 6, "disagree": 0}, "on_each_pair's_order": {"agree": 7, "disagree": 0, "too_close_to_tell": 8}, "mean_difference": 0.172, "mean_absolute_difference_as_percent_of_the_mean_size": 5.5, "mean_absolute_difference_in_changes_between_members_as_percent_of_their_mean_size": 12.3}, "RPBE against r²SCAN": {"on_each_member's_sign": {"agree": 6, "disagree": 0}, "on_each_pair's_order": {"agree": 7, "disagree": 0, "too_close_to_tell": 8}, "mean_difference": -0.393, "mean_absolute_difference_as_percent_of_the_mean_size": 12.5, "mean_absolute_difference_in_changes_between_members_as_percent_of_their_mean_size": 50.3}, "HSE06 against r²SCAN": {"on_each_member's_sign": {"agree": 6, "disagree": 0}, "on_each_pair's_order": {"agree": 7, "disagree": 0, "too_close_to_tell": 8}, "mean_difference": -0.0733, "mean_absolute_difference_as_percent_of_the_mean_size": 2.3, "mean_absolute_difference_in_changes_between_members_as_percent_of_their_mean_size": 16.4}}}]}